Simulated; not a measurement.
{"formula": "K4Np3HfS8", "space_group": "R-3m", "property": "band gap", "method": {"name": "HSE06, without phonons or spin–orbit coupling", "program": "dft", "known_error": "In our tests HSE06 left no gap in two magnets that are measured to have one of about 1 eV or more."}, "notes": ["The calculation keeps the crystal's symmetry, so it could miss a gap that needs orbitals or charges to order, or atoms to pair.", "The remaining notes are on the crystal's structure and ground state.", "A partly filled 5f shell has several states in r²SCAN, and a calculation can end in one that is up to 0.1 eV per atom above the lowest, with another gap and another ranking of the magnetic orders. In our tests, r²SCAN's volumes for metals with moments on uranium, plutonium or americium ran from 6% too small to 15% too large.", "The ground state's moments on neptunium are the spins alone, without the orbital moments that spin–orbit coupling brings. The real moments on neptunium, and their order, may be quite different, and in many such metals they vanish.", "DFT can miss strong correlation in the 5f bands of neptunium, so the real states at the Fermi level may be quite different.", "r²SCAN+rVV10 can give a metal moments that are too large, or that the real one lacks, and can choose the wrong order."], "caution": "The crystal's structure or ground state is in some doubt; see the notes after the results.", "structure": {"cell": {"a": 8.06, "c": 21.807}, "sites": [["K", "3a", 0, 0, 0], ["K", "9e", 0.5, 0, 0], ["Np", "9d", 0.5, 0, 0.5], ["Hf", "3b", 0, 0, 0.5], ["S", "6c", 0, 0, 0.2377], ["S", "18h", 0.1553, 0.8447, 0.5676]], "relaxed_in": "r²SCAN+rVV10", "starting_structure": "a calculated one from the Alexandria database"}, "values": {"band_gap_eV": 0.0}, "ground_state": {"method": "r²SCAN+rVV10", "program": "dft", "energy_above_hull_meV_per_atom": 24, "band_gap_eV": 0.0, "band_gap_with_spin_orbit_eV": 0.0, "magnetic_order": "antiferromagnetic", "kind_of_order_is_decided_in_this_method": false}, "notes_on_the_results": {"notes": ["The remaining notes are on the crystal's structure and ground state.", "The magnetic order is undecided, since the lowest states are too close to rank with confidence."]}, "run_times": {"this_property": ["HSE06 single point with band energies, 2 runs (32 atoms, 25 k-points, bands at 6 k-points, spin-polarised): 37 to 57 min each on 32 vCPUs (Intel Xeon).", "PBEsol+U single point, with its SCF unconverged (32 atoms, 4 k-points, spin-polarised): 12 min on 4 vCPUs (Intel Xeon).", "PBEsol+U single point, 3 runs (32 atoms, 4 k-points, spin-polarised): 25 s to 14 min each on 4 vCPUs (Intel Xeon), summing to 16 min.", "PBEsol+U search for the lowest filling of the orbitals (32 atoms, 4 k-points, spin-polarised, light settings): 4.2 min on 4 vCPUs (Intel Xeon).", "Together these used 52 vCPU-hours."]}}